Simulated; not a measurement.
{"formula": "PrYb3S6", "space_group": "P2_1/m", "property": "orbital make-up of the electronic states", "method": {"name": "r²SCAN+rVV10, with Löwdin's projections of the states", "program": "our DFT code", "known_error": "In our tests on 61 crystals, our DFT code and VASP agreed within 0.05 eV on a centre and 1 point on a share nine times in ten, but another choice of orbitals often changes a share by 10 to 60% of itself, and typically moves a centre by 0.1 eV, or by 0.3 for an early metal's d and 0.7 for a metal's p."}, "notes": ["Our DFT code projects the states on free atoms' orbitals, made orthogonal by Löwdin's method, and our own script averages over energy, so counts and shares are approximate.", "A shell's centre is the mean energy of the middle 80% of its filled states, over all its element's atoms, and its marks are the means around their 10% and 90% points. Its count includes its share of the bonds, so a formally empty shell has one too.", "Energies are from the Fermi level, and states are counted down to −12 eV, or −17 for Pr 5d, Yb 5d and S 3p. A shell may have gaps between its marks, so its centre is a mean and needn't be a level. Weight in a distant band can pull a mark far out, and the centre too.", "Densities of states are of both spins, and are converged to about 5%, except beside narrow peaks and in dips. Those at the Fermi level are averaged over about 0.1 eV, so beside a steep edge they take in its tail.", "The rest of the states lies in shells that aren't named, such as most elements' outer s, or in no orbital, as between the atoms. Most metals' empty p shells aren't projected on, so their neighbours' counts and shares take in part of that weight.", "The d shells of Pr and Yb are wide enough to take in part of the neighbours' states, so their weight in the filled states and at the Fermi level can be too high.", "These states are calculated without spin–orbit coupling, which would split Yb 4f.", "The remaining notes are on the crystal's structure and ground state.", "One compound that might be among its lowest competing phases, Pr₄Yb₁₁S₂₂ (structure by analogy, space group C2/m, with 37 atoms in its primitive cell), went uncalculated, so the energy above the hull may be too low.", "Pr is calculated as trivalent, with its 4f electrons held in the core, so their moment and levels are left out. Its PAW file is pslibrary's, regenerated with an added f projector that was set by agreement with VASP.", "r²SCAN binds trivalent Yb too weakly, by about 0.6 eV for each Yb atom beyond its usual error, and divalent YbCl₂ by 0.4, in our tests against measurement. It also puts Yb's filled 4f levels too high, which narrows the gap of a compound of divalent Yb or closes it.", "r²SCAN+rVV10 can give a metal moments that are too large, or that the real one lacks, and can choose the wrong order."], "caution": "The crystal's structure or ground state is in some doubt; see the notes after the results.", "values": {"filled_shells": {"Pr 5d": {"electrons_per_atom": 1.8, "centre_eV": null, "lower_mark_eV": null, "upper_mark_eV": -0.9}, "Yb 5d": {"electrons_per_atom": 1.9, "centre_eV": null, "lower_mark_eV": null, "upper_mark_eV": -1.1}, "Yb 4f": {"electrons_per_atom": 13.3, "centre_eV": -1.64, "lower_mark_eV": -2.4, "upper_mark_eV": -0.9}, "S 3p": {"electrons_per_atom": 4.6, "centre_eV": -2.03, "lower_mark_eV": -3.5, "upper_mark_eV": -0.6}}, "states_at_the_fermi_level_per_eV_per_atom": 0.51, "mean_states_per_eV_per_atom_in_ranges_from_the_fermi_level": {"−1.5 to 0 eV": 1.56, "−0.3 to 0 eV": 0.38, "0 to 0.3 eV": 0.91, "0 to 1.5 eV": 0.2}, "shares_at_the_fermi_level_percent": {"Yb 4f": 76, "S 3p": 21, "Yb 5d": 2, "Pr 5d": 1, "the rest": 1}, "states_at_the_fermi_level_per_eV_per_atom_of_its_element": {"Pr 5d": 0.03, "Yb 5d": 0.028, "Yb 4f": 1.3, "S 3p": 0.18}}, "structure": {"cell": {"a": 11.224, "b": 3.963, "c": 10.846, "beta": 108.56}, "sites": [["Pr", "2e", 0.1992, 0.25, 0.0534], ["Yb", "2e", 0.0009, 0.25, 0.6845], ["Yb", "2e", 0.334, 0.25, 0.4472], ["Yb", "2e", 0.5861, 0.25, 0.1618], ["S", "2e", 0.1081, 0.25, 0.4757], ["S", "2e", 0.2528, 0.25, 0.8016], ["S", "2e", 0.5531, 0.25, 0.3922], ["S", "2e", 0.5937, 0.25, 0.9175], ["S", "2e", 0.7693, 0.25, 0.7303], ["S", "2e", 0.9612, 0.25, 0.1177]], "relaxed_in": "r²SCAN+rVV10", "starting_structure": "a calculated one from the Materials Project"}, "ground_state": {"method": "r²SCAN+rVV10", "program": "our DFT code", "energy_above_hull_meV_per_atom": 52, "magnetic_order_without_the_4f_moments_of_Pr": "antiferromagnetic"}, "notes_on_the_results": {"notes": ["Part of Pr 5d lies far down, among the s bands, which pull its lower mark down to −10.5 eV, and can pull its centre too, which comes out at −3.10 eV, so neither is given as a value.", "Part of Yb 5d lies far down, among the s bands, which pull its lower mark down to −11.9 eV, and can pull its centre too, which comes out at −4.54 eV, so neither is given as a value.", "Within 1.5 eV of the Fermi level the density of states, per eV and atom and averaged over about 0.1 eV, is highest (3.64) at −0.95 eV. It stays above half of that from −1.23 to −0.78 eV. Within 1.5 eV of the Fermi level it is lowest (0.000) at +1.10 eV.", "The remaining notes are on the crystal's structure and ground state.", "The crystal's relaxation moved far from the starting structure.", "With an open 4f shell on Yb, the crystal may really have a gap: in our tests r²SCAN left none in NaYbS₂, to which HSE06 gave 2.2 eV."]}, "run_times": {"this_property": ["Our DFT code, r²SCAN+rVV10 single point with density of states, with its SCF unconverged (40 atoms, 80 k-points, 441-point k-mesh for the density of states, spin-polarised): 19 min on 16 vCPUs (AMD EPYC).", "Our DFT code, r²SCAN+rVV10 single point with density of states, with its SCF unconverged (40 atoms, 240 k-points, 441-point k-mesh for the density of states, spin-polarised): 79 min on 32 vCPUs (AMD EPYC).", "Our DFT code, r²SCAN+rVV10 single point with density of states, 2 runs (40 atoms, 441-point k-mesh for the density of states, spin-polarised): 60 min (80 k-points) and 2.1 h (240 k-points) on 32 vCPUs.", "Our DFT code, r²SCAN+rVV10 single point with density of states, out of memory (40 atoms, 240 k-points, 441-point k-mesh for the density of states, spin-polarised): 6 s on 32 vCPUs (AMD EPYC).", "Together these used 146 vCPU-hours."]}}